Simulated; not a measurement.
{"formula": "Tl2CO3", "space_group": "C2/m", "property": "large polarons", "method": {"name": "r²SCAN+rVV10, by Fröhlich's model and Feynman's solution of it, from the band masses, the Born charges and the vibrations at Γ, with the response to a field in r²SCAN", "program": "dft", "known_error": "In our tests on six simple semiconductors and halides, the electrons' coupling lay within 20% of the value that follows from measurements in five (listed by Devreese, arXiv:cond-mat/0004497) and was half of it in CuCl (whose measured phonon we took from memory), and holes, edges of d or f bands and compounds of Pb, Bi or Po weren't tested."}, "notes": ["Spin–orbit coupling is left out. Where an edge is made of the levels of Tl, other than s levels, it can change that carrier's mass severalfold, and the other values change with the mass.", "Masses are in electron masses, at the polar phonons' energy from each band edge, and α is the Fröhlich coupling. The model leaves out short-range forces, which can trap a carrier whatever its α.", "Here k is in the reciprocal vectors of the cell that is given.", "The remaining notes are on the crystal's structure and ground state.", "The gap in r²SCAN+rVV10 is typically 20 to 30% too narrow, by our tests.", "With spin–orbit coupling a gap in r²SCAN+rVV10 is usually too narrow, so it needn't be nearer the real one than the gap without."], "structure": {"cell": {"a": 12.233, "b": 5.34, "c": 7.462, "beta": 122.83}, "sites": [["Tl", "4i", 0.0825, 0, 0.3056], ["Tl", "4i", 0.3652, 0, 0.2401], ["C", "4i", 0.3386, 0, 0.8064], ["O", "4i", 0.3333, 0, 0.6302], ["O", "8j", 0.1582, 0.2906, 0.103]], "relaxed_in": "r²SCAN+rVV10", "starting_structure": "a calculated one from the Materials Project"}, "values": {"electron_frohlich_coupling": 2.7, "electron_polaron_binding_meV": 88, "electron_polaron_mass_m_e": 1.0, "hole_frohlich_coupling": 3.78, "hole_polaron_binding_meV": 125, "hole_polaron_mass_m_e": 3.0, "mean_longitudinal_polar_phonon_meV": 32}, "ground_state": {"method": "r²SCAN+rVV10", "program": "dft", "energy_above_hull_meV_per_atom": 0, "magnetic_order": "none"}, "notes_on_the_results": {"notes": ["ε∞ is 4.50 and ε₀ is 16.0, and 1/ε∞ − 1/ε₀, as a mean over directions, is 0.159. The longitudinal polar modes that screen most lie between 21 and 84 meV. One mean stands for them only roughly.", "Electrons, at a point near k = (1, 0.22, 0): the conductivity mass is 0.57, and α uses ⟨√m⟩² = 0.60. Summed over the polar modes, α is 2.70, and with a mean phonon of 31 meV the length √(ħ/2mω) is 14.3 Å. The polaron is bound by 88.0 meV, and its mass is 1.0.", "Holes, at a point near k = (0.55, 0.37, −0.54): the conductivity mass is 1.0, and α uses ⟨√m⟩² = 1.2. Summed over the polar modes, α is 3.78, and with a mean phonon of 31 meV the length √(ħ/2mω) is 10.2 Å. The polaron is bound by 125 meV, and its mass is 3.0. With the band's anisotropy, the coupling is taken to add to the polaron's mass as α = 4.28 would in a round band. By direction and band, the masses run from about 0.57 to 2.4 or more, so one mass stands for them only roughly."]}, "run_times": {"this_property": ["r²SCAN+rVV10 finite-difference Γ-point phonons with their ground state (12 atoms, 45 k-points): 55 s on 16 vCPUs (Intel Xeon).", "r²SCAN DFPT permittivity and Born charges with their ground state (12 atoms, 45 k-points, further k-points of its own for the field's response): 11 s on 16 vCPUs (AMD EPYC).", "r²SCAN+rVV10 single point with band energies, 2 runs (12 atoms, 45 k-points): 7 s (bands at 196 k-points) and 8 s (bands at 392 k-points) on 16 vCPUs (AMD EPYC).", "Together these used 22 vCPU-minutes."]}}